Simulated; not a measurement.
{"formula": "Na5InI6", "space_group": "C2/m", "property": "orbital make-up of the electronic states", "method": {"name": "r²SCAN+rVV10, with Löwdin's projections of the states", "program": "our DFT code", "known_error": "In our tests on 61 crystals, our DFT code and VASP agreed within 0.05 eV on a centre and 1 point on a share nine times in ten, but another choice of orbitals often changes a share by 10 to 60% of itself, and typically moves a centre by 0.1 eV, or by 0.3 for an early metal's d and 0.7 for a metal's p."}, "notes": ["Our DFT code projects the states on free atoms' orbitals, made orthogonal by Löwdin's method, and our own script averages over energy, so counts and shares are approximate.", "A shell's centre is the mean energy of the middle 80% of its filled states, over all its element's atoms, and its marks are the means around their 10% and 90% points. Its count includes its share of the bonds, so a formally empty shell has one too.", "Energies are from the valence-band top, and states are counted down to −17 eV. A shell may have gaps between its marks, so its centre is a mean and needn't be a level. Weight in a distant band can pull a mark far out, and the centre too.", "The shares of the highest filled and the lowest empty state are means over any states that are degenerate with them. Those within 0.3 eV can differ, since a flatter band nearby can outweigh that state.", "The rest of the states lies in shells that aren't named, such as most elements' outer s, or in no orbital, as between the atoms. At the lowest empty state it is so large that the named shells are a poor description. Most metals' empty p shells aren't projected on, so their neighbours' counts and shares take in part of that weight.", "These states are calculated without spin–orbit coupling, which would split I 5p and In 5p.", "The remaining notes are on the crystal's structure and ground state.", "The gap of a halide in r²SCAN+rVV10 is typically 25 to 35% too narrow, by our tests."], "structure": {"cell": {"a": 7.974, "b": 13.802, "c": 7.952, "beta": 109.59}, "sites": [["Na", "2a", 0, 0, 0], ["Na", "4g", 0, 0.3382, 0], ["Na", "4h", 0, 0.1681, 0.5], ["In", "2d", 0, 0.5, 0.5], ["I", "4i", 0.238, 0, 0.7589], ["I", "8j", 0.2394, 0.1743, 0.2426]], "relaxed_in": "r²SCAN+rVV10", "starting_structure": "a calculated one from the Alexandria database"}, "values": {"filled_shells": {"In 5s": {"electrons_per_atom": 2.0, "centre_eV": -2.65, "lower_mark_eV": -4.5, "upper_mark_eV": -0.1}, "In 5p": {"electrons_per_atom": 1.1, "centre_eV": null, "lower_mark_eV": null, "upper_mark_eV": -2.0}, "I 5p": {"electrons_per_atom": 5.6, "centre_eV": -2.19, "lower_mark_eV": -3.2, "upper_mark_eV": -1.4}}, "shares_within_0.3_eV_of_the_valence_band_top_percent": {"I 5p": 55, "In 5s": 41, "the rest": 4}, "shares_within_0.3_eV_of_the_conduction_band_bottom_percent": {"In 5p": 58, "I 5p": 9, "the rest": 33}, "shares_of_the_highest_filled_state_percent": {"I 5p": 58, "In 5s": 39, "the rest": 3}, "shares_of_the_lowest_empty_state_percent": {"In 5p": 51, "I 5p": 8, "In 5s": 1, "the rest": 40}}, "ground_state": {"method": "r²SCAN+rVV10", "program": "our DFT code", "energy_above_hull_meV_per_atom": 22, "magnetic_order": "none"}, "notes_on_the_results": {"notes": ["Part of In 5p lies far down, among the s bands, which pull its lower mark down to −12.3 eV, and can pull its centre too, which comes out at −4.03 eV, so neither is given as a value."]}, "run_times": {"this_property": ["Our DFT code, r²SCAN+rVV10 single point with density of states (12 atoms, 4×4×4 k-mesh, 648-point k-mesh for the density of states): 60 s on 16 vCPUs (Intel Xeon)."]}}